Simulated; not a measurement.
{"formula": "TiCoRuZn", "space_group": "P4mm", "property": "magnetic moments under pressure", "method": {"name": "r²SCAN, from cells of slightly less and more volume with the shape and atoms relaxed, at 0 K", "program": "dft", "known_error": "In our tests of r²SCAN on three strongly magnetic metals, the net moment's fall with pressure was within 12% of the measured one in two of them, but three times too small in YFe₂, and in 29 crystals whose d ln m/d ln V was 1 or more, another meta-GGA found no magnetic order in half, and typically differed by a factor of two in the rest."}, "notes": ["The remaining notes are on the crystal's structure and ground state.", "r²SCAN puts the magnetic metals Cr, Fe and Co too low in energy beside many of their compounds, so one that has been made can seem unstable, most of all where that element is among its competing phases.", "r²SCAN can give a metal moments that are too large, or that the real one lacks, and can choose the wrong order."], "values": {"log_moment_slope_with_log_volume": 2.45, "hydrostatic_bulk_modulus_GPa": 178}, "structure": {"cell": {"a": 3.037, "c": 5.734}, "sites": [["Ti", "1a", 0, 0, 0], ["Co", "1b", 0.5, 0.5, 0.256], ["Ru", "1b", 0.5, 0.5, 0.7511], ["Zn", "1a", 0, 0, 0.486]], "relaxed_in": "r²SCAN", "starting_structure": "a calculated one from the Alexandria database"}, "ground_state": {"method": "r²SCAN", "program": "dft", "energy_above_hull_meV_per_atom": 111, "magnetic_order": "antiferromagnetic"}, "notes_on_the_results": {"notes": ["With 2% less and more volume (steps of 0.02 in ln V), and the shape and atoms relaxed, in the same magnetic order, the pressure changes by +3.73 and −3.40 GPa, which is a bulk modulus of 178 GPa. Each 1% of volume changes a by 0.32% and c by 0.36%.", "The integral of the spin density's size, which is 0.47 μB per atom, changes by −4.96% when squeezed and by +4.86% when stretched, so d ln m/d ln V is 2.45."]}, "run_times": {"this_property": ["r²SCAN relaxation in a fixed cell, 5 runs (8 atoms, 768 k-points, spin-polarised): from 7 s (2 steps) to 38 s (4 steps) on 16 vCPUs, summing to 1.9 min."]}}